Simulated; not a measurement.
{"formula": "YScRh", "space_group": "Pnma", "property": "relaxed structure and formation energy", "method": {"name": "r²SCAN", "program": "dft", "known_error": "On alloys and other crystals with few anions or none in our tests, it missed measured formation enthalpies by 0.05 eV per atom and volumes by 1.5% on average. Its competing phases and elements may have used any of our builds. Put on one zero, their energies agreed within 0.13 meV per atom in nine of ten, but about one magnetic run in fifty ended in another state."}, "notes": ["A learned potential took the relaxation's first steps, and DFT finished it. No distortion of lower symmetry was looked for, except any that an order of spins or orbitals brings, so the crystal may be unstable against one.", "The hull is built from a list of measured and predicted phases of these elements, in the same method. Most of those were relaxed by a learned potential and then loosely by DFT, which in a few left the potential's cell as it was.", "In our tests the cohesive energies of 22 transition metals missed by 0.4 eV per atom on average, and a compound carries its elements' errors in proportion.", "The states at the Fermi level are averaged over about 0.1 eV.", "The formation energy is relative to hcp Y (ferromagnetic in r²SCAN, unlike the real metal; the moments lower that metal by about 40 meV per Y atom), hcp Sc (ferromagnetic in r²SCAN, unlike the real metal; the moments lower that metal by about 40 meV per Sc atom) and fcc Rh."], "caution": "Some of these results are doubtful; see the notes after them.", "values": {"formation_energy_eV_per_atom": -0.72, "energy_above_hull_meV_per_atom": 0, "cohesive_energy_eV_per_atom": 5.25, "band_gap_eV": 0.0, "states_at_fermi_level_per_eV_per_atom": 0.74, "unenhanced_sommerfeld_coefficient_mJ_per_K2_per_mol_of_atoms": 1.75, "density_g_per_cm3": 5.92, "volume_Å3_per_atom": 22.13, "magnetic_order": "none", "dimensions_of_bonding": 3, "is_polar": false, "nearest_neighbours_Å": {"Sc–Rh": 2.64, "Y–Rh": 2.93}, "neighbours": {"Y": "5 Rh (2 at 2.93, 1 at 3.02 and 2 at 3.34 Å) and 6 Sc at 3.31 to 3.61 Å", "Sc": "4 Rh (2 at 2.64, 1 at 2.71 and 1 at 3.14 Å), 2 Sc at 3.12 Å and 6 Y at 3.31 to 3.61 Å", "Rh": "4 Sc (2 at 2.64, 1 at 2.71 and 1 at 3.14 Å) and 5 Y (2 at 2.93, 1 at 3.02 and 2 at 3.34 Å)"}, "shortest_distances_of_other_pairs_Å": {"Y–Y": 3.76}, "lowest_mixture_of_other_formulas": [{"formula": "ScRh", "space_group": "Pm-3m", "share_of_atoms": 0.667, "formation_energy_eV_per_atom": -1.075, "structure_is_from": "the Materials Project"}, {"formula": "Y", "share_of_atoms": 0.333}], "energy_above_that_mixture_meV_per_atom": -4}, "structure": {"cell": {"a": 7.108, "b": 4.183, "c": 8.933}, "sites": [["Y", "4c", 0.0095, 0.25, 0.1745], ["Sc", "4c", 0.1407, 0.25, 0.5648], ["Rh", "4c", 0.2617, 0.25, 0.9025]], "relaxed_in": "r²SCAN", "before_relaxation": {"source": "a guess, made by putting other elements into another crystal's structure, and relaxing or resizing it with learned potentials", "space_group": "Pnma", "cell": {"a": 7.016, "b": 4.393, "c": 8.539}, "sites": [["Y", "4c", 0.0147, 0.25, 0.177], ["Sc", "4c", 0.1444, 0.25, 0.5701], ["Rh", "4c", 0.2611, 0.25, 0.9031]]}}, "notes_on_the_results": {"notes": ["Learned potentials relaxed some other structures of this formula and put them higher, and DFT didn't calculate them, so one may still be lower.", "No lower state came from starting with parallel or opposed spins. The first, coarse run had moments, which died in the relaxation."]}, "run_times": {"relaxation_and_ground_state": ["The learned potential PET-MAD, first guess at the structure, which DFT may not use (12 atoms): 9 s on 4 vCPUs (Intel Xeon).", "r²SCAN single point, 16 runs (12 atoms): from 15 s (126 k-points, light settings) to 56 s (126 k-points, spin-polarised, light settings) on 4 vCPUs (AMD EPYC), summing to 9.4 min.", "r²SCAN single point, 5 runs (spin-polarised, light settings): from 10 s (12 atoms, 126 k-points) to 33 s (24 atoms, 72 k-points) on 16 vCPUs (AMD EPYC), summing to 1.7 min.", "r²SCAN relaxation, 2 runs (12 atoms, 144 k-points, spin-polarised, 7 steps): 24 to 27 s each on 16 vCPUs (AMD EPYC).", "r²SCAN single point with band energies (12 atoms, 168 k-points, bands at 174 k-points): 11 s on 16 vCPUs (AMD EPYC).", "Together these used 82 vCPU-minutes."]}}